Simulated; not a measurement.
{"formula": "AgIn4SbSe8", "space_group": "R3m", "property": "phonon spectrum", "method": {"name": "harmonic phonons by finite displacements in r²SCAN+rVV10", "program": "The DFT code for the forces and phonopy 4.13 for the interpolation, with our own scripts for the force constants and sums", "known_error": "In our tests on crystals that r²SCAN makes metals without moments, the entropy at 298 K was typically 2% from the measured one and at worst 13% too low (13 crystals), the highest optical frequency at Γ, without any longitudinal shift, typically 4% and at worst 14% (14), and the zone's boundary wasn't tested."}, "notes": ["The force constants are from frozen waves at 4 distinct wavevectors, on a superlattice that is at least 16 Å across. The softest waves were calculated again with more k-points.", "The electrons are smeared by 0.15 eV, which weakens any anomaly that comes from the Fermi surface.", "The sums over the modes are given whether or not the crystal survives to each temperature, and leave out anharmonicity, thermal expansion and the electrons' part.", "The k-points can move a metal's low modes far: in our tests a denser mesh raised one by half in one metal, and made a large imaginary one real in another.", "An instability that the Fermi surface causes between the calculated wavevectors could be missed, as could a weak one to a uniform strain.", "The Debye temperature is that of a Debye spectrum with the same mean frequency, and can lie far from the usual one, which rests on the sound waves.", "The dispersion's lines are in the reciprocal axes of the conventional cell, and run from Γ up to the wave that doubles the primitive cell. A point with * is interpolated, which is least sure for the lowest branches, and can make a real mode imaginary.", "Wavevectors q are in the reciprocal axes of the conventional cell.", "The values leave out spin–orbit coupling.", "The remaining notes are on the crystal's structure and ground state.", "r²SCAN+rVV10 puts Cu's and Ag's filled d levels too high, so such a compound's gap is typically 0.6 to 1.1 eV too narrow, and can close."], "caution": "Some of these results are doubtful; see the notes after them.", "structure": {"cell": {"a": 8.111, "c": 19.74}, "sites": [["Ag", "3a", 0, 0, 0], ["In", "3a", 0, 0, 0.2484], ["In", "9b", 0.1738, 0.8262, 0.4584], ["Sb", "3a", 0, 0, 0.6333], ["Se", "3a", 0, 0, 0.3844], ["Se", "3a", 0, 0, 0.8687], ["Se", "9b", 0.1594, 0.8406, 0.7139], ["Se", "9b", 0.1739, 0.8261, 0.2025]], "relaxed_in": "r²SCAN+rVV10", "starting_structure": "a calculated one from the Alexandria database"}, "values": {"has_imaginary_modes": false, "highest_frequency_cm-1": 225, "optical_frequencies_at_gamma_cm-1": [32, 33, 33, 50, 51, 51, 58, 58, 71, 75, 75, 104, 104, 104, 112, 112, 114, 135, 135, 137, 137, 138, 147, 151, 151, 152, 160, 160, 161, 169, 169, 170, 196, 196, 201, 207, 210, 210, 219], "frequencies_at_zone_boundary_cm-1": {"q = (1/2, 0, 1/2)": [20, 24, 29, 33, 38, 54, 55, 55, 58, 59, 74, 87, 93, 95, 98, 99, 107, 110, 114, 120, 127, 128, 129, 141, 143, 144, 147, 151, 152, 156, 159, 163, 164, 169, 176, 194, 195, 200, 202, 213, 216, 225], "q = (0, 0, 3/2)": [25, 25, 31, 36, 36, 50, 50, 58, 58, 64, 69, 82, 82, 87, 98, 106, 106, 112, 112, 113, 119, 119, 135, 146, 146, 148, 154, 154, 157, 159, 161, 161, 168, 168, 193, 194, 194, 200, 200, 204, 217, 221], "q = (0, 1/2, 1)": [28, 30, 40, 40, 45, 58, 60, 61, 62, 64, 73, 81, 86, 89, 98, 99, 107, 107, 113, 119, 123, 127, 131, 136, 146, 148, 148, 151, 156, 158, 160, 168, 170, 170, 178, 193, 194, 199, 203, 206, 214, 219]}, "dispersion_cm-1": {"(ζ, 0, 0)": {"ζ = 0": [0, 0, 0, 32, 33, 33, 50, 51, 51, 58, 58, 71, 75, 75, 104, 104, 104, 112, 112, 114, 135, 135, 137, 137, 138, 147, 151, 151, 152, 160, 160, 161, 169, 169, 170, 196, 196, 201, 207, 210, 210, 219], "ζ = 3/4*": [18, 33, 35, 39, 41, 50, 53, 57, 60, 62, 72, 76, 81, 87, 101, 101, 111, 113, 116, 117, 118, 123, 134, 141, 143, 147, 149, 154, 155, 159, 160, 163, 167, 172, 182, 193, 195, 200, 204, 208, 216, 219], "ζ = 3/2": [28, 30, 40, 40, 45, 58, 60, 61, 62, 64, 73, 81, 86, 89, 98, 99, 107, 107, 113, 119, 123, 127, 131, 136, 146, 148, 148, 151, 156, 158, 160, 168, 170, 170, 178, 193, 194, 199, 203, 206, 214, 219]}, "(ζ, ζ, 0)": {"ζ = 0": [0, 0, 0, 32, 33, 33, 50, 51, 51, 58, 58, 71, 75, 75, 104, 104, 104, 112, 112, 114, 135, 135, 137, 137, 138, 147, 151, 151, 152, 160, 160, 161, 169, 169, 170, 196, 196, 201, 207, 210, 210, 219], "ζ = 1/3*": [20, 34, 38, 39, 43, 55, 58, 60, 60, 62, 76, 88, 89, 92, 98, 104, 105, 106, 117, 119, 120, 125, 130, 136, 144, 146, 149, 151, 155, 156, 159, 165, 167, 170, 179, 193, 196, 198, 203, 212, 216, 219], "ζ = 1/2": [28, 30, 40, 40, 45, 58, 60, 61, 62, 64, 73, 81, 86, 89, 98, 99, 107, 107, 113, 119, 123, 127, 131, 136, 146, 148, 148, 151, 156, 158, 160, 168, 170, 170, 178, 193, 194, 199, 203, 206, 214, 219]}, "(0, 0, ζ)": {"ζ = 0": [0, 0, 0, 32, 33, 33, 50, 51, 51, 58, 58, 71, 75, 75, 104, 104, 104, 112, 112, 114, 135, 135, 137, 137, 138, 147, 151, 151, 152, 160, 160, 161, 169, 169, 170, 196, 196, 201, 207, 210, 210, 219], "ζ = 3/4*": [16, 16, 32, 35, 35, 46, 52, 52, 56, 56, 59, 74, 81, 81, 103, 103, 108, 108, 108, 117, 131, 131, 138, 143, 143, 145, 150, 151, 151, 157, 161, 161, 168, 168, 186, 195, 195, 201, 205, 205, 214, 219], "ζ = 3/2": [25, 25, 31, 36, 36, 50, 50, 58, 58, 64, 69, 82, 82, 87, 98, 106, 106, 112, 112, 113, 119, 119, 135, 146, 146, 148, 154, 154, 157, 159, 161, 161, 168, 168, 193, 194, 194, 200, 200, 204, 217, 221]}}, "density_of_states": {"bin_width_cm-1": 20, "percent_of_modes": [1, 9, 11, 7, 8, 12, 10, 15, 11, 7, 10, 1]}, "mean_frequency_cm-1": 122, "mean_frequency_by_element_cm-1": {"Ag": 81, "In": 107, "Sb": 110, "Se": 136}, "debye_temperature_of_the_mean_frequency_K": 234, "widest_gap_cm-1": 0, "zero_point_energy_meV_per_atom": 22.7, "vibrational_free_energy_meV_per_atom": {"50 K": 21, "100 K": 15, "200 K": -12, "298 K": -51, "600 K": -213, "1000 K": -488}, "vibrational_entropy_J_per_K_mol_atoms": {"50 K": 7.5, "100 K": 18.0, "200 K": 32.9, "298 K": 42.3, "600 K": 59.4, "1000 K": 72.1}, "isochoric_heat_capacity_J_per_K_mol_atoms": {"50 K": 11.1, "100 K": 19.0, "200 K": 23.1, "298 K": 24.1, "600 K": 24.7, "1000 K": 24.9}, "isochoric_specific_heat_at_298_K_J_per_g_K": 0.255, "mean_on_site_force_constant_N_per_m": {"Ag": 53, "In": 100, "Sb": 109, "Se": 99}, "rms_displacement_along_one_axis_at_298_K_Å": {"Ag": 0.164, "In": 0.144, "Sb": 0.14, "Se": 0.129}, "rms_displacement_along_one_axis_at_0_K_Å": {"Ag": 0.051, "In": 0.045, "Sb": 0.044, "Se": 0.046}, "rms_displacement_by_axis_at_298_K_Å": {"Ag": {"c": 0.161, "perpendicular to c": 0.165}, "In": {"c": 0.158, "perpendicular to c": 0.136}, "Sb": {"c": 0.121, "perpendicular to c": 0.148}, "Se": {"c": 0.134, "perpendicular to c": 0.127}}}, "ground_state": {"method": "r²SCAN+rVV10", "program": "dft", "energy_above_hull_meV_per_atom": 25, "magnetic_order": "none"}, "notes_on_the_results": {"notes": ["The zone's boundary is listed only where a wave doubles the cell. The softest mode there has 38% of its kinetic energy on Se, 33% on In, 18% on Ag and 11% on Sb, and moves the atoms mostly along c. Ag moves furthest.", "The spectrum has no gap wider than 6 cm⁻¹.", "It's calculated as a metal, without LO–TO splitting, so if the real crystal has a gap, the top of each band of modes may be too low."]}, "run_times": {"this_property": ["r²SCAN+rVV10 single point (14 atoms, 128 k-points): 58 s on 4 vCPUs (Intel Xeon).", "r²SCAN+rVV10 single point, 109 runs: from 12 s (14 atoms, 128 k-points) to 5.4 min (28 atoms, 200 k-points) on 16 vCPUs, summing to 2.9 h.", "phonopy, phonon spectrum and thermal properties from given force constants (14 atoms): 2 s on 4 vCPUs (AMD EPYC).", "phonopy, phonon density of states from given force constants (14 atoms): 2 s on 4 vCPUs (AMD EPYC).", "phonopy, phonon dispersion from given force constants (14 atoms): 1 s on 4 vCPUs (AMD EPYC).", "Together these used 47 vCPU-hours."]}}